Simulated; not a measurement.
{"formula": "Rb2Tl2PoO6", "space_group": "C2/m", "property": "refractive index and optical absorption", "method": {"name": "r²SCAN by independent particles, moved to HSE06's gap, without excitons, local fields, phonons or spin–orbit coupling", "program": "dft", "known_error": "In our tests on 54 crystals with direct gaps over 1.2 eV, it missed the refractive index measured below the gap by 3% on average, while Abbe numbers were about a quarter too high, and absorption near the edge was often only half the measured."}, "notes": ["If p, d or f levels of Tl and Po form a band edge, spin–orbit coupling mixes them, which can brighten a weak or forbidden transition, though not one that parity forbids.", "The onsets share the error of HSE06's gap. In our tests on 150 semiconductors to which it gave 1 to 4 eV, HSE06 missed the measured gap by 0.3 eV on average, and was up to about 1 eV too narrow in ionic ones.", "Coordinates of k are in the reciprocal axes of the conventional cell.", "The remaining notes are on the crystal's structure and ground state.", "Nearly all the compounds of Po from which the hull is built are copies of like elements' compounds, so a missing competing phase is likelier than usual."], "caution": "The crystal's structure or ground state is in some doubt; see the notes after the results.", "structure": {"cell": {"a": 6.021, "b": 10.343, "c": 6.915, "beta": 107.89}, "sites": [["Rb", "4g", 0, 0.1708, 0], ["Tl", "4h", 0, 0.3349, 0.5], ["Po", "2c", 0, 0, 0.5], ["O", "4i", 0.2655, 0, 0.3277], ["O", "8j", 0.2196, 0.1663, 0.6739]], "relaxed_in": "r²SCAN", "starting_structure": "a guess, made by putting other elements into another crystal's structure, with its cell estimated from like compounds, by learned potentials and a fit to DFT's volumes"}, "values": {"refractive_index_at_long_wavelengths": 2.11, "electronic_permittivity": 4.46, "refractive_index_at_589_nm": 2.24, "refractive_index_at_589_nm_by_polarisation": {"perpendicular to the ab plane": 2.03, "along a": 2.32, "along b": 2.35}, "birefringence_at_long_wavelengths": 0.239, "birefringence_at_589_nm": 0.312, "abbe_number": 8.8, "onset_of_direct_absorption_at_1_per_μm_eV": 3.0, "onset_above_band_gap_eV": 0.4, "onset_of_direct_absorption_at_10_per_μm_eV": 3.02, "direct_absorption_at_589_nm_per_μm": 0, "efficiency_of_an_ideal_solar_cell_0.5_μm_thick_by_direct_absorption_percent": 3.7}, "ground_state": {"method": "r²SCAN", "program": "dft", "energy_above_hull_meV_per_atom": 36, "magnetic_order": "none"}, "notes_on_the_results": {"notes": ["Every transition is moved up by 0.74 eV, which makes the least direct gap 3.00 eV, as in HSE06. The band gap in HSE06 is 2.61 eV, and without phonons nothing is absorbed between the two.", "The transition across r²SCAN's least direct gap, at a point near k = (0, 0.5, 0), is weak: its Kane energy 2|p|²/m is 0.85 eV, as a mean over polarisations. The first transition at that point whose mean Kane energy is 1 eV or more lies 2.40 eV higher. But absorption is strong just above that gap, so the transition across the least direct gap doesn't describe the edge.", "The polarisations' onsets lie close together: their spread, from where one reaches 1 per μm to where all do, is 0.03 eV.", "Up to 10 eV, the mean ε₂, smoothed by 0.1 eV, has peaks of 3.5 at 3.2 eV, 3.0 at 4.4 eV, 5.8 at 5.6 eV and 5.9 at 6.4 eV.", "Sunlight (AM1.5G) offers 5.0 mA/cm² above the band gap of 2.61 eV, of which a film 500 nm thick on a mirror, with no reflection at its front, absorbs 1.8 by direct transitions. With only the radiative loss of a perfect absorber with that gap, a film's efficiency would be 3.7%. With so indirect a gap a real film also absorbs with a phonon's help, as silicon does, and could be far more efficient.", "The remaining notes are on the crystal's structure and ground state.", "Spin–orbit coupling narrows the gap in r²SCAN little, if at all. In our tests on such compounds of Pb, Bi or Po, that gap was typically 20 to 30% narrower than HSE06's, which may itself be too wide."]}, "run_times": {"this_property": ["HSE06 single point with band energies, 2 runs (11 atoms, 48 k-points): 27 s (bands at 5 k-points) and 34 s (bands at 1 k-point) on 16 vCPUs (Intel Xeon).", "r²SCAN single point with independent-particle optics, 2 runs (11 atoms, 100 k-points): 28 s (1 k-point for the optics, 18 empty bands) and 8.2 min (41 empty bands, k·p interpolation between the k-points) on 4 vCPUs (Intel Xeon).", "Together these used 51 vCPU-minutes."]}}